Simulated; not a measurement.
{"material": "amorphous SiO₂/largely crystalline HfO₂ with an oxide layer of 75% Ga and 25% Eu", "family": "dipole layers between amorphous silica and largely crystalline hafnia", "design": {"dopant": "Eu", "codopant": "Ga", "share": 75}, "added_cations_1e14_per_cm2": {"Eu": 1.81, "Ga": 5.44}, "method": "Learned potentials made this structure. NEP89 quenched the two films, and PET-MAD relaxed them, and then, with every mass set to 25 u, melted the middle of the stack at 5000 K, held it at 3200 K for 4.5 ps, cooled it to 1400 K in 9 ps and then to 100 K, and relaxed it. r²SCAN in VASP at 420 eV (PAW, Γ point, dipole correction) then relaxed it for up to 12 steps, towards 0.12 eV/Å. Atoms tagged 0 stayed where the potentials put them, and those tagged 2 moved as one body. A threshold shift is the vacuum step of a blank, which is the same stack with a layer of HfO₂, less this stack's. The learned potential is poor for open 4f shells, so it melted Y in place of Eu, and only the DFT relaxation tells the two apart. There Eu is trivalent, with its 4f electrons held in the core, so their levels are left out of the gap. Our DFT code has no PAW file of Eu, Gd or Yb with 4f in the core, so VASP calculated these cells. The undoped ones are our DFT code's.", "check_against_measurements": "This method missed its check: for six elements, differences between mean shifts were 0.32 V off, where 0.25 was allowed and predicting no change gives 0.44. That supports a large change's direction, and not its size. The other quantities are unchecked. No measured shift was compared for Eu. No measured shift was compared for Ga.", "limits": "There is no silicon channel, gate metal or fixed charge, and the layer was put at the interface by hand. The potentials have no explicit long-range electrostatics. PET-MAD's energies favour large dipoles more than r²SCAN's do, so it probably exaggerates differences between layers. The slab's free faces can set its gap. The melt's height is fixed by an assumed volume for each oxide, which the added thickness mostly repeats.", "note": "This is one small glass. Its step scatters from glass to glass by 0.6 to 1.2 V, depending on the layer, so only the mean of many is a prediction. A state's shares are of its weight inside VASP's PAW spheres, and another division would give other shares.", "zero_of_the_shifts": "The blank only adds HfO₂ to HfO₂, which should shift nothing, yet its vacuum step lies 0.26 ± 0.05 V from that of the stack with no layer, for an unknown cause. So the zero of these shifts is unsure by about that much, and those from the blank were mostly more negative than the measured ones. This layer's mean shift is negative from the blank and positive from the stack with no layer, so the calculation doesn't show which way it moves a threshold.", "threshold_shift_of_all_cells_V": {"mean": -0.096, "standard_error": 0.076, "cells": 128, "mean_from_the_stack_with_no_layer": 0.169}, "r2SCAN": {"vacuum_step_hafnia_less_silica_eV": -1.357, "slab_gap_eV": 4.322, "highest_filled_state_shares": {"O": 0.91, "Si": 0.0, "Hf": 0.08, "Ga": 0.0, "Eu": 0.01}, "lowest_empty_state_shares": {"O": 0.36, "Si": 0.04, "Hf": 0.21, "Ga": 0.26, "Eu": 0.13}, "threshold_shift_V": -0.498, "largest_force_left_eV_per_angstrom": 0.091, "dopants": {"Eu": {"effective_coordination_number": 5.79, "oxygen_bond_angstrom": 2.366, "share_of_its_oxygens_on_Si": 0.38, "share_of_its_oxygens_on_Hf": 0.54}, "Ga": {"effective_coordination_number": 3.97, "oxygen_bond_angstrom": 1.853, "share_of_its_oxygens_on_Si": 0.58, "share_of_its_oxygens_on_Hf": 0.32}}, "Si_O_Si_bridges": 40, "oxygens_on_one_Si": 16, "O_O_bonds": 0}, "structure_from_the_learned_potentials": {"cell_angstrom": [10.5, 10.5, 29.0], "elements": "O O O O O O O O O O Si O O Si O Si O Si Si Si O O Si O Si Si O O O O O O O O O Si Si Si Si O O O O Si Si Si Si O O O O O O Si O Si Si Si O Si Si O O O Si O O O O O O O Hf O O Hf O O O Hf Hf O Hf O Hf Hf Hf Hf O Hf O O Hf O O O Hf Hf Hf O O O O O O O O O O O O Hf Hf O Hf Hf O O O Hf O O Hf O O O O O Hf O O O O O O Hf O O Hf O O O O Hf O O O Ga Eu O Ga O Ga O Ga O Eu Ga O Ga O O O O", "tags": "00000010100110011001011100111000000101111111001101010010101110101011111111121122221111221121212211222221111222121122121111112121212212212211222211111111111111111111", "positions_angstrom": [[5.554, 1.892, 6.467], [6.562, 4.452, 5.959], [10.26, 9.547, 7.905], [0.335, 1.472, 9.023], [4.855, 10.169, 7.832], [3.696, 0.195, 5.491], [10.399, 6.775, 13.276], [0.95, 10.071, 5.578], [3.924, 0.056, 15.085], [6.982, 8.707, 7.933], [5.445, 3.518, 6.761], [5.27, 7.885, 15.971], [2.923, 3.25, 11.715], [2.313, 3.588, 6.395], [0.058, 5.784, 8.17], [3.609, 7.022, 9.853], [2.422, 5.585, 12.5], [0.138, 5.9, 6.556], [1.889, 1.726, 8.627], [6.706, 6.467, 11.726], [4.656, 7.613, 8.737], [2.055, 7.116, 9.32], [2.996, 0.354, 16.41], [7.884, 3.832, 10.128], [2.177, 0.62, 5.951], [10.296, 10.442, 9.233], [7.599, 3.366, 12.904], [4.317, 1.182, 12.175], [9.107, 1.974, 11.386], [8.821, 9.131, 5.874], [3.919, 3.954, 6.304], [5.776, 3.847, 8.351], [0.394, 7.495, 6.206], [2.238, 0.575, 7.56], [6.264, 9.827, 5.691], [6.087, 9.412, 11.669], [7.304, 8.705, 6.319], [2.957, 1.67, 11.493], [0.779, 6.113, 9.562], [1.192, 9.201, 13.311], [8.81, 10.421, 9.902], [6.361, 5.8, 10.286], [3.853, 7.807, 11.25], [2.595, 4.696, 11.157], [7.601, 5.665, 6.401], [6.919, 4.729, 9.155], [8.605, 0.471, 11.417], [5.273, 9.432, 13.132], [7.612, 5.646, 8.024], [3.774, 5.421, 10.255], [9.173, 5.46, 5.955], [9.666, 10.272, 12.483], [2.057, 3.175, 7.942], [10.387, 9.056, 6.362], [0.729, 9.749, 10.435], [5.102, 0.3, 6.347], [9.906, 5.962, 16.439], [5.566, 8.991, 8.697], [1.324, 4.71, 10.168], [0.774, 10.095, 12.03], [8.559, 3.475, 11.607], [7.103, 7.134, 5.864], [8.136, 6.038, 12.28], [1.957, 2.213, 5.529], [9.743, 5.999, 12.065], [1.336, 4.87, 6.045], [5.56, 9.673, 10.17], [6.915, 8.06, 11.555], [5.629, 6.194, 12.927], [10.205, 6.679, 10.641], [2.874, 1.471, 9.881], [7.116, 0.171, 11.95], [4.826, 3.076, 18.281], [9.828, 9.592, 17.524], [8.339, 1.792, 19.764], [1.302, 7.306, 21.977], [8.331, 7.058, 19.832], [8.291, 4.501, 19.45], [8.301, 5.941, 23.452], [10.052, 4.641, 23.081], [4.804, 2.057, 21.98], [4.804, 5.938, 23.449], [10.125, 5.557, 19.426], [6.525, 1.854, 17.938], [2.69, 4.974, 16.091], [8.315, 8.368, 18.245], [6.55, 9.89, 23.079], [6.554, 4.645, 23.08], [9.586, 1.649, 14.936], [6.592, 0.412, 19.366], [6.55, 8.418, 21.687], [1.253, 4.548, 19.587], [1.301, 2.056, 21.981], [1.298, 7.096, 19.766], [1.3, 8.746, 23.502], [8.3, 0.688, 23.456], [4.942, 8.257, 17.995], [10.076, 0.594, 19.26], [10.05, 9.892, 23.08], [3.053, 3.167, 21.695], [10.052, 3.168, 21.693], [8.299, 8.747, 23.499], [4.805, 3.498, 23.506], [4.798, 7.053, 19.711], [1.327, 9.761, 19.2], [4.718, 9.787, 19.417], [3.194, 4.2, 17.844], [4.798, 0.688, 23.451], [10.052, 8.417, 21.69], [3.052, 8.419, 21.689], [9.9, 1.96, 17.691], [8.301, 7.306, 21.974], [2.947, 5.587, 19.409], [10.118, 6.987, 17.813], [4.801, 7.306, 21.975], [3.053, 4.641, 23.082], [1.327, 1.653, 19.854], [1.302, 5.937, 23.45], [6.544, 1.286, 14.712], [6.519, 5.649, 19.424], [8.383, 9.79, 19.649], [4.786, 4.485, 19.764], [1.323, 8.258, 17.854], [6.637, 9.466, 17.861], [8.302, 3.498, 23.506], [1.446, 0.654, 16.024], [10.049, 5.889, 21.494], [3.505, 1.432, 17.54], [8.302, 2.055, 21.981], [4.726, 1.793, 19.856], [1.301, 3.495, 23.509], [3.044, 0.64, 21.495], [6.315, 4.4, 17.768], [3.052, 5.89, 21.495], [10.047, 0.639, 21.496], [2.989, 0.453, 19.425], [4.801, 8.746, 23.503], [6.549, 0.64, 21.495], [8.186, 3.172, 17.877], [2.903, 6.826, 17.68], [1.299, 0.687, 23.454], [6.553, 5.89, 21.492], [6.554, 3.168, 21.692], [3.05, 9.893, 23.08], [9.886, 4.373, 11.94], [0.836, 5.941, 15.646], [1.728, 3.354, 15.647], [4.387, 8.74, 14.679], [10.274, 10.031, 15.029], [7.796, 3.677, 15.897], [1.258, 7.444, 14.235], [8.585, 6.576, 15.8], [0.386, 2.306, 16.125], [4.48, 4.899, 15.414], [3.873, 6.649, 12.685], [1.0, 8.439, 15.825], [6.478, 5.658, 15.785], [5.212, 0.845, 13.677], [6.645, 6.945, 17.86], [7.899, 2.492, 14.501], [9.801, 4.623, 17.382], [1.657, 0.952, 12.171], [3.12, 9.468, 17.331], [3.15, 7.443, 14.216]]}, "structure_after_r2SCAN": {"cell_angstrom": [10.5, 10.5, 29.0], "elements": "O O O O O O O O O O Si O O Si O Si O Si Si Si O O Si O Si Si O O O O O O O O O Si Si Si Si O O O O Si Si Si Si O O O O O O Si O Si Si Si O Si Si O O O Si O O O O O O O Hf O O Hf O O O Hf Hf O Hf O Hf Hf Hf Hf O Hf O O Hf O O O Hf Hf Hf O O O O O O O O O O O O Hf Hf O Hf Hf O O O Hf O O Hf O O O O O Hf O O O O O O Hf O O Hf O O O O Hf O O O Ga Eu O Ga O Ga O Ga O Eu Ga O Ga O O O O", "tags": "00000010100110011001011100111000000101111111001101010010101110101011111111121122221111221121212211222221111222121122121111112121212212212211222211111111111111111111", "positions_angstrom": [[5.554, 1.892, 6.467], [6.562, 4.452, 5.959], [10.26, 9.547, 7.905], [0.335, 1.472, 9.023], [4.855, 10.169, 7.832], [3.696, 0.195, 5.491], [10.407, 6.889, 13.168], [0.95, 10.071, 5.578], [3.911, 0.22, 14.842], [6.982, 8.707, 7.933], [5.445, 3.518, 6.761], [5.302, 8.081, 15.764], [2.931, 3.294, 11.71], [2.313, 3.588, 6.395], [0.058, 5.784, 8.17], [3.595, 7.05, 9.85], [2.411, 5.626, 12.494], [0.138, 5.9, 6.556], [1.889, 1.726, 8.627], [6.734, 6.493, 11.71], [4.656, 7.613, 8.737], [2.038, 7.152, 9.33], [3.004, 0.564, 16.164], [7.953, 3.839, 10.04], [2.177, 0.62, 5.951], [10.296, 10.442, 9.233], [7.507, 3.43, 12.733], [4.437, 1.283, 12.039], [9.15, 2.006, 11.389], [8.821, 9.131, 5.874], [3.919, 3.954, 6.304], [5.776, 3.847, 8.351], [0.394, 7.495, 6.206], [2.238, 0.575, 7.56], [6.264, 9.827, 5.691], [6.143, 9.443, 11.621], [7.304, 8.705, 6.319], [3.029, 1.727, 11.436], [0.763, 6.144, 9.551], [1.363, 9.227, 13.162], [8.82, 10.432, 9.902], [6.367, 5.766, 10.313], [3.871, 7.826, 11.249], [2.585, 4.727, 11.155], [7.601, 5.665, 6.401], [6.919, 4.729, 9.155], [8.665, 0.5, 11.41], [5.292, 9.495, 13.032], [7.612, 5.646, 8.024], [3.762, 5.452, 10.253], [9.173, 5.46, 5.955], [9.767, 10.303, 12.429], [2.057, 3.175, 7.942], [10.387, 9.056, 6.362], [0.782, 9.754, 10.374], [5.102, 0.3, 6.347], [9.937, 6.247, 16.215], [5.566, 8.991, 8.697], [1.308, 4.75, 10.179], [0.875, 10.137, 11.948], [8.576, 3.505, 11.528], [7.103, 7.134, 5.864], [8.139, 6.093, 12.329], [1.957, 2.213, 5.529], [9.729, 6.051, 12.024], [1.336, 4.87, 6.045], [5.593, 9.711, 10.143], [6.941, 8.074, 11.484], [5.676, 6.258, 12.937], [10.14, 6.705, 10.577], [2.921, 1.518, 9.838], [7.189, 0.172, 11.95], [4.872, 3.332, 17.975], [9.796, 9.86, 17.227], [8.383, 2.047, 19.458], [1.349, 7.563, 21.653], [8.392, 7.304, 19.545], [8.319, 4.741, 19.209], [8.349, 6.197, 23.129], [10.099, 4.898, 22.758], [4.852, 2.314, 21.656], [4.852, 6.194, 23.125], [10.136, 5.8, 19.146], [6.567, 2.107, 17.661], [2.745, 5.178, 15.819], [8.345, 8.614, 17.977], [6.597, 10.147, 22.755], [6.602, 4.901, 22.756], [9.629, 1.838, 14.67], [6.631, 0.662, 19.062], [6.598, 8.674, 21.363], [1.277, 4.813, 19.279], [1.348, 2.312, 21.657], [1.369, 7.346, 19.49], [1.348, 9.003, 23.178], [8.347, 0.945, 23.132], [5.019, 8.508, 17.742], [10.117, 0.84, 18.955], [10.097, 10.148, 22.756], [3.1, 3.424, 21.371], [10.1, 3.424, 21.37], [8.346, 9.004, 23.175], [4.853, 3.754, 23.182], [4.849, 7.302, 19.424], [1.354, 10.029, 18.882], [4.766, 10.055, 19.128], [3.224, 4.418, 17.573], [4.846, 0.945, 23.128], [10.099, 8.674, 21.366], [3.099, 8.675, 21.366], [9.931, 2.217, 17.41], [8.349, 7.562, 21.65], [2.99, 5.802, 19.116], [10.178, 7.251, 17.584], [4.848, 7.563, 21.651], [3.1, 4.898, 22.758], [1.37, 1.9, 19.544], [1.35, 6.193, 23.126], [6.633, 1.337, 14.609], [6.562, 5.886, 19.126], [8.418, 10.048, 19.363], [4.833, 4.736, 19.457], [1.423, 8.449, 17.636], [6.682, 9.719, 17.584], [8.35, 3.755, 23.182], [1.452, 0.848, 15.803], [10.096, 6.145, 21.17], [3.556, 1.67, 17.239], [8.349, 2.312, 21.658], [4.754, 2.059, 19.546], [1.349, 3.752, 23.185], [3.092, 0.896, 21.171], [6.376, 4.643, 17.491], [3.099, 6.147, 21.171], [10.095, 0.896, 21.172], [3.03, 0.713, 19.124], [4.849, 9.002, 23.179], [6.596, 0.896, 21.171], [8.223, 3.414, 17.638], [2.949, 7.029, 17.409], [1.346, 0.944, 23.13], [6.601, 6.146, 21.168], [6.602, 3.425, 21.368], [3.098, 10.15, 22.756], [9.871, 4.424, 11.925], [0.877, 6.129, 15.464], [1.779, 3.573, 15.369], [4.308, 8.873, 14.515], [10.175, 10.15, 14.911], [7.867, 3.886, 15.644], [1.286, 7.567, 14.091], [8.664, 6.948, 15.561], [0.429, 2.52, 15.827], [4.523, 4.994, 15.161], [3.903, 6.645, 12.67], [1.061, 8.62, 15.659], [6.541, 5.869, 15.422], [5.298, 0.926, 13.556], [6.718, 7.205, 17.608], [7.916, 2.613, 14.336], [9.757, 4.909, 17.138], [1.733, 1.001, 12.1], [3.174, 9.688, 17.092], [3.172, 7.442, 14.202]]}, "run_times": ["melt and quench of 2 cells with the learned potential PET-MAD, 64 runs (164 atoms): 3,142 to 5,667 s each on 4 vCPUs (AMD EPYC).", "r²SCAN relaxation in VASP, 128 runs (164 atoms): 1,102 to 7,473 s each on 16 vCPUs (AMD EPYC, Intel Xeon).", "HSE06 single point in VASP, 4 runs (164 atoms): 1,458 to 1,995 s each on 16 vCPUs (AMD EPYC, Intel Xeon)."]}